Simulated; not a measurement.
{"formula": "Sc8CS4", "space_group": "R-3m", "property": "orbital make-up of the electronic states", "method": {"name": "r²SCAN, with Löwdin's projections of the states", "program": "our DFT code", "known_error": "In our tests on 61 crystals, our DFT code and VASP agreed within 0.05 eV on a centre and 1 point on a share nine times in ten, but another choice of orbitals often changes a share by 10 to 60% of itself, and typically moves a centre by 0.1 eV, or by 0.3 for an early metal's d and 0.7 for a metal's p."}, "notes": ["Our DFT code projects the states on free atoms' orbitals, made orthogonal by Löwdin's method, and our own script averages over energy, so counts and shares are approximate.", "A shell's centre is the mean energy of the middle 80% of its filled states, over all its element's atoms, and its marks are the means around their 10% and 90% points. Its count includes its share of the bonds, so a formally empty shell has one too.", "Energies are from the Fermi level, and states are counted down to −17 eV. A shell may have gaps between its marks, so its centre is a mean and needn't be a level. Weight in a distant band can pull a mark far out, and the centre too.", "Densities of states are of both spins, and are converged to about 5%, except beside narrow peaks and in dips. Those at the Fermi level are averaged over about 0.1 eV, so beside a steep edge they take in its tail.", "The rest of the states lies in shells that aren't named, such as most elements' outer s, or in no orbital, as between the atoms. Most metals' empty p shells aren't projected on, so their neighbours' counts and shares take in part of that weight.", "The d shell of Sc is wide enough to take in part of the neighbours' states, so its weight in the filled states and at the Fermi level can be too high."], "values": {"filled_shells": {"Sc 3d": {"electrons_per_atom": 1.9, "centre_eV": -2.36, "lower_mark_eV": -7.7, "upper_mark_eV": -0.3}, "C 2p": {"electrons_per_atom": 3.5, "centre_eV": -2.77, "lower_mark_eV": -3.6, "upper_mark_eV": -2.1}, "S 3p": {"electrons_per_atom": 4.7, "centre_eV": -5.36, "lower_mark_eV": -6.6, "upper_mark_eV": -3.9}}, "states_at_the_fermi_level_per_eV_per_atom": 0.43, "mean_states_per_eV_per_atom_in_ranges_from_the_fermi_level": {"−1.5 to 0 eV": 0.5, "−0.3 to 0 eV": 0.42, "0 to 0.3 eV": 0.6, "0 to 1.5 eV": 0.8}, "shares_at_the_fermi_level_percent": {"Sc 3d": 87, "S 3p": 2, "C 2p": 1, "the rest": 10}, "states_at_the_fermi_level_per_eV_per_atom_of_its_element": {"Sc 3d": 0.61, "C 2p": 0.065, "S 3p": 0.026}}, "structure": {"cell": {"a": 7.058, "c": 17.206}, "sites": [["Sc", "6c", 0, 0, 0.2523], ["Sc", "18h", 0.1569, 0.8431, 0.0741], ["C", "3a", 0, 0, 0], ["S", "3b", 0, 0, 0.5], ["S", "9d", 0.5, 0, 0.5]], "relaxed_in": "r²SCAN", "starting_structure": "a calculated one from the Alexandria database"}, "ground_state": {"method": "r²SCAN", "program": "our DFT code", "energy_above_hull_meV_per_atom": 34, "magnetic_order": "none"}, "notes_on_the_results": {"notes": ["Within 1.5 eV of the Fermi level the density of states, per eV and atom and averaged over about 0.1 eV, is highest (1.17) at +1.30 eV. Within 1.5 eV of the Fermi level it is lowest (0.32) at −1.25 eV."]}, "run_times": {"this_property": ["Our DFT code, r²SCAN single point with density of states (13 atoms, 6×6×6 k-mesh, 12×12×12 k-mesh for the density of states): 24 s on 16 vCPUs (AMD EPYC)."]}}